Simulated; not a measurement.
{"formula": "AuGeAs2", "space_group": "I-42d", "property": "relaxed structure and formation energy", "method": {"name": "r²SCAN", "program": "dft", "known_error": "On compounds other than oxides and halides in our tests, it missed measured formation enthalpies by 0.06 eV per atom and volumes by 1.6% on average. Its competing phases and elements may have used any of our builds. Put on one zero, their energies agreed within 0.13 meV per atom in nine of ten, but about one magnetic run in fifty ended in another state."}, "notes": ["A learned potential took the relaxation's first steps, and DFT finished it. No distortion of lower symmetry was looked for, except any that an order of spins or orbitals brings, so the crystal may be unstable against one.", "The values with spin–orbit coupling rest on a further run, with no atom moved. All the others leave it out.", "The hull is built from a list of measured and predicted phases of these elements, in the same method. Most of those were relaxed by a learned potential and then loosely by DFT, which in a few left the potential's cell as it was.", "In our tests the cohesive energies of 22 transition metals missed by 0.4 eV per atom on average, and a compound carries its elements' errors in proportion.", "The states at the Fermi level are averaged over about 0.1 eV.", "The formation energy is relative to fcc Au, diamond Ge and black As (not its usual form).", "Our list of phases has no other structure of this formula, so none was compared."], "structure": {"cell": {"a": 5.838, "c": 11.142}, "sites": [["Au", "4a", 0, 0, 0], ["Ge", "4b", 0, 0, 0.5], ["As", "8d", 0.256, 0.25, 0.125]], "relaxed_in": "r²SCAN", "before_relaxation": {"source": "a calculated one from the Alexandria database", "space_group": "I-42d", "cell": {"a": 5.911, "c": 11.333}, "sites": [["Au", "4a", 0, 0, 0], ["Ge", "4b", 0, 0, 0.5], ["As", "8d", 0.2545, 0.25, 0.125]]}}, "values": {"formation_energy_eV_per_atom": 0.031, "energy_above_hull_meV_per_atom": 129, "cohesive_energy_eV_per_atom": 3.23, "band_gap_eV": 0.0, "states_at_fermi_level_per_eV_per_atom": 0.4, "unenhanced_sommerfeld_coefficient_mJ_per_K2_per_mol_of_atoms": 0.95, "density_g_per_cm3": 7.34, "volume_Å3_per_atom": 23.73, "magnetic_order": "none", "formation_energy_with_spin_orbit_eV_per_atom": 0.023, "band_gap_with_spin_orbit_eV": 0.0, "states_at_fermi_level_with_spin_orbit_per_eV_per_atom": 0.41, "dimensions_of_bonding": 3, "is_polar": false, "nearest_neighbours_Å": {"Ge–As": 2.47, "Au–As": 2.51}, "neighbours": {"Au": "4 As at 2.51 Å [AuAs₄ tetrahedron]", "Ge": "4 As at 2.47 Å [GeAs₄ tetrahedron]", "As": "2 Ge at 2.47 Å and 2 Au at 2.51 Å"}, "lowest_mixture_of_other_formulas": [{"formula": "AuGeAs", "space_group": "Cc", "share_of_atoms": 0.75, "formation_energy_eV_per_atom": -0.131, "structure_is_from": "our own calculations"}, {"formula": "As", "share_of_atoms": 0.25}], "energy_above_that_mixture_meV_per_atom": 129}, "notes_on_the_results": {"notes": ["Through its 4 As, Au shares corners with 4 Au (Au–As–Au 107°) and 8 Ge. Through its 4 As, Ge shares corners with 8 Au and 4 Ge (Ge–As–Ge 110°).", "No lower state came from starting with parallel or opposed spins."]}, "run_times": {"relaxation_and_ground_state": ["The learned potential PET-MAD, first guess at the structure, which DFT may not use (8 atoms): 12 s on 4 vCPUs (AMD EPYC).", "r²SCAN single point, 7 runs (8 atoms): from 7 s (200 k-points, light settings) to 17 s (432 k-points) on 4 vCPUs (AMD EPYC), summing to 76 s.", "r²SCAN single point, 4 runs (16 atoms, spin-polarised, light settings): from 11 s (100 k-points) to 17 s (108 k-points) on 16 vCPUs (AMD EPYC), summing to 60 s.", "r²SCAN relaxation (8 atoms, 200 k-points, 5 steps): 16 s on 4 vCPUs (AMD EPYC).", "r²SCAN relaxation (8 atoms, 432 k-points, 5 steps): 16 s on 16 vCPUs (AMD EPYC).", "r²SCAN single point with band energies (8 atoms, 245 k-points, bands at 105 k-points): 21 s on 4 vCPUs (AMD EPYC).", "r²SCAN single point with density of states (8 atoms, 5×5×5 k-mesh, 10×10×10 k-mesh for the density of states): 17 s on 4 vCPUs (AMD EPYC).", "r²SCAN+SOC single point with density of states (8 atoms, 5×5×5 k-mesh, 10×10×10 k-mesh for the density of states): 29 s on 16 vCPUs (AMD EPYC).", "Together these used 37 vCPU-minutes."]}}